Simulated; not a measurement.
{"material": "amorphous Si₄₂Al₂₃Ba₂₃Sr₁₂ oxynitride with 44% N", "nominal_atomic_percent": {"Al": 10.19, "Ba": 10.19, "N": 24.52, "O": 31.2, "Si": 18.6, "Sr": 5.31}, "how_its_cells_were_made": "The learned potential PET-MAD-S 1.6 cooled 6 melts of about 98 atoms (starting temperature 3500 to 4500 K) at 78 to 99 K/ps, with its pressure corrected to DFT's, to 45% of their starting temperature, and then to 300 K in a few ps. VASP, in r²SCAN+rVV10 without spin, then relaxed each glass's atoms and volume at 0 K. Springs kept the hot anions from pairing. So fast a quench leaves more disorder than a real glass has, and the composition may really crystallise or unmix.", "cell": "Number 6 of 6. One cell's values scatter about the glass's.", "atoms_in_the_cell": {"Al": 10, "Ba": 10, "N": 24, "O": 30, "Si": 18, "Sr": 5}, "structure": {"method": "A learned potential's quench, last relaxed in r²SCAN+rVV10 by our DFT code.", "cubic_cell_side_angstrom": 11.385, "positions_angstrom": {"Al": [[9.95, 2.17, 1.97], [8.2, 3.17, 10.02], [0.6, 1.03, 4.14], [2.84, 4.93, 2.5], [7.08, 8.29, 5.27], [7.64, 4.26, 6.73], [10.01, 9.0, 11.37], [3.86, 5.89, 9.9], [4.63, 2.18, 6.73], [7.3, 1.66, 0.53]], "Ba": [[8.3, 10.72, 2.82], [7.14, 6.24, 9.79], [4.07, 1.53, 3.0], [10.51, 9.7, 7.84], [1.38, 6.96, 5.86], [2.55, 11.04, 6.84], [6.83, 10.87, 9.72], [10.0, 1.88, 6.38], [1.52, 8.14, 2.35], [3.29, 9.6, 10.82]], "N": [[9.28, 5.96, 1.9], [7.46, 0.52, 7.2], [8.21, 7.89, 3.75], [0.79, 10.9, 3.03], [8.11, 3.21, 8.19], [6.55, 3.09, 10.97], [2.08, 1.99, 4.48], [10.97, 8.59, 4.44], [6.7, 7.02, 1.43], [2.5, 4.88, 4.3], [0.09, 11.25, 5.59], [1.9, 7.45, 10.7], [8.66, 8.31, 6.36], [11.12, 5.62, 10.87], [7.24, 5.98, 6.79], [2.54, 4.85, 10.69], [6.24, 3.04, 6.3], [8.58, 1.47, 10.51], [5.41, 1.97, 8.56], [4.87, 0.57, 5.79], [2.17, 9.26, 4.86], [10.41, 0.62, 1.05], [9.42, 6.11, 8.36], [3.21, 6.55, 8.3]], "O": [[3.26, 3.3, 6.57], [4.32, 5.78, 1.92], [1.65, 0.2, 0.48], [1.69, 8.95, 8.37], [10.21, 7.99, 9.99], [10.56, 2.01, 3.63], [6.79, 10.1, 5.04], [10.58, 3.71, 1.42], [8.35, 3.64, 5.08], [6.48, 0.15, 0.8], [8.88, 8.62, 1.22], [4.8, 7.01, 10.95], [11.23, 0.66, 9.81], [5.94, 3.28, 3.61], [0.71, 3.83, 6.1], [9.88, 6.33, 5.53], [9.37, 10.37, 10.43], [3.94, 2.53, 10.77], [0.11, 9.56, 0.73], [5.44, 7.76, 5.3], [7.31, 1.18, 4.6], [8.78, 4.54, 10.97], [4.99, 4.59, 9.36], [1.47, 5.76, 1.6], [1.4, 2.52, 10.68], [8.19, 2.23, 1.93], [4.2, 8.46, 1.73], [2.8, 3.36, 1.6], [2.44, 0.34, 9.37], [0.59, 6.55, 8.49]], "Si": [[9.88, 0.51, 10.8], [6.53, 0.17, 5.78], [9.95, 5.02, 0.65], [6.92, 2.06, 7.71], [5.03, 7.12, 1.24], [2.68, 3.33, 11.37], [0.63, 9.94, 4.58], [5.25, 3.04, 9.9], [1.38, 0.92, 10.38], [8.24, 7.33, 2.08], [2.11, 3.48, 5.23], [6.95, 2.78, 4.73], [0.37, 11.03, 1.43], [10.6, 6.5, 9.44], [8.79, 6.64, 6.9], [1.39, 5.95, 11.34], [9.54, 7.88, 4.85], [1.94, 7.46, 8.98]], "Sr": [[6.86, 4.52, 1.79], [1.66, 4.16, 8.35], [10.59, 4.6, 3.85], [4.79, 5.71, 6.27], [4.46, 9.4, 4.09]]}}, "density": {"method": "The volume that VASP's r²SCAN+rVV10 gave after the learned potential's quench.", "known_error": "It was 4% from the measured density (root mean square) in 45 oxide glasses and dense films.", "g_per_cm3": 3.83}, "thermal_conductivity": {"method": "Calculated by the harmonic theory of Allen and Feldman, in r²SCAN+rVV10 without spin, by our plane-wave PAW DFT code. That relaxed the cell's atoms again at its volume, to 0.003 eV/Å, and found its force constants by perturbation theory, at 500 eV and Γ. They were interpolated to 4×4×4 wavevectors, with the long-ranged forces of the Born charges. A mode's diffusivity sums its couplings to the others by the heat flux, and we gave that sum's delta function a Gaussian's standard deviation of 1.4 meV, which is four spacings of the lower half of the modes. The modes have Bose–Einstein statistics, and the structure is frozen at every temperature. Anharmonicity, the long free paths of sound waves, any electrons' heat and a film's interfaces are left out.", "known_error": "It usually reads low, and it failed its check on films. For about 55 bulk oxide glasses at room temperature, it gave a median 0.8 of the measured value, and 0.65 to 1.1 for eight in ten. About a quarter of those were measured as diffusivities, which we multiplied by our own heat capacities. For 19 oxide and nitride films the median was 0.8 too, but that range was 0.5 to 1.6, and it predicted the changes between one laboratory's films no better than assuming none. In–Zn and In–Ga–Zn oxides read 0.45 to 0.75, and no oxide of Hf or Zr could be checked. Other temperatures are nearly unchecked, and the cold values can be much lower still, as Si₃N₄'s was at 100 K.", "at_300_k_w_per_m_k": 0.618, "along_x_y_and_z_at_300_k_w_per_m_k": [0.621, 0.664, 0.568], "by_temperature_w_per_m_k": {"100 K": 0.319, "150 K": 0.435, "200 K": 0.516, "250 K": 0.575, "300 K": 0.618, "400 K": 0.675, "500 K": 0.709, "600 K": 0.731}}, "dielectric_response": {"method": "Perturbation theory in r²SCAN+rVV10 by our DFT code, on a shifted 2×2×2 mesh, with the ions' part from the harmonic modes at Γ. One soft mode can dominate that part in a cell.", "known_error": "These weren't themselves checked against measurements. In 356 oxide cells both constants were a median 2% above those of a method in VASP, whose static constant erred by about 25% against measured oxides. That one was 1.6 to 1.8 times too high for five of nine films with much La or Zr, and only 0.4 to 0.6 of the four highest measured constants, those of Nb₂O₅, SrTa₂O₆, LaLuO₃ and a bismuth borate.", "electronic_dielectric_constant": 3.39, "static_dielectric_constant": 11.9, "mean_born_charges_e": {"Al": 2.51, "Ba": 2.63, "N": -2.37, "O": -2.0, "Si": 2.96, "Sr": 2.44}}, "run_times": ["r²SCAN+rVV10 relaxation, perturbation theory with a field and Allen–Feldman sums in our DFT code (97 atoms): 538 s on 16 vCPUs (AMD EPYC)."]}